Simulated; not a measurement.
{"formula": "Sn2(SO4)F2·H2O", "space_group": "P2_1/c", "property": "refractive index and optical absorption", "method": {"name": "r²SCAN+rVV10 by independent particles, moved to HSE06's gap, without excitons, local fields, phonons or spin–orbit coupling", "program": "dft", "known_error": "In our tests on 54 crystals with direct gaps over 1.2 eV, it missed the refractive index measured below the gap by 3% on average, while Abbe numbers were about a quarter too high, and absorption near the edge was often only half the measured."}, "notes": ["Coordinates of k are in the reciprocal axes of the conventional cell.", "The remaining notes are on the crystal's structure and ground state.", "The gap in r²SCAN+rVV10 is typically 20 to 30% too narrow, by our tests."], "values": {"refractive_index_at_long_wavelengths": 1.82, "electronic_permittivity": 3.3, "refractive_index_at_589_nm": 1.86, "refractive_index_at_589_nm_by_polarisation": {"at 43° from a": 1.84, "along b": 1.85, "at 42° from c": 1.88}, "birefringence_at_long_wavelengths": 0.036, "birefringence_at_589_nm": 0.042, "abbe_number": 28, "onset_of_direct_absorption_at_1_per_μm_eV": 4.97, "onset_above_band_gap_eV": 0.15, "onset_of_direct_absorption_at_10_per_μm_eV": 5.1, "direct_absorption_at_589_nm_per_μm": 0, "efficiency_of_an_ideal_solar_cell_0.5_μm_thick_by_direct_absorption_percent": 0.0}, "structure": {"cell": {"a": 6.911, "b": 12.603, "c": 7.169, "beta": 90.5}, "sites": [["Sn", "4e", 0.1708, 0.1801, 0.1609], ["Sn", "4e", 0.2603, 0.0166, 0.6735], ["H", "4e", 0.4415, 0.6803, 0.452], ["H", "4e", 0.446, 0.732, 0.2512], ["S", "4e", 0.2582, 0.5857, 0.7312], ["O", "4e", 0.081, 0.5906, 0.8421], ["O", "4e", 0.2485, 0.0024, 0.0933], ["O", "4e", 0.2924, 0.6863, 0.6309], ["O", "4e", 0.4222, 0.566, 0.8652], ["O", "4e", 0.4864, 0.1806, 0.1671], ["F", "4e", 0.2418, 0.1333, 0.4589], ["F", "4e", 0.2697, 0.1627, 0.8374]], "relaxed_in": "r²SCAN+rVV10", "starting_structure": "a calculated one from the Materials Project"}, "ground_state": {"method": "r²SCAN+rVV10", "program": "dft", "energy_above_hull_meV_per_atom": 81, "magnetic_order": "none"}, "notes_on_the_results": {"notes": ["Every transition is moved up by 0.73 eV, which makes the least direct gap 4.97 eV, as in HSE06. The band gap in HSE06 is 4.82 eV, and without phonons nothing is absorbed between the two.", "The transition across r²SCAN+rVV10's least direct gap, at a point near k = (0.37, 0, −0.35), is weak: its Kane energy 2|p|²/m is 0.97 eV, as a mean over polarisations. The first transition at that point whose mean Kane energy is 1 eV or more lies 0.23 eV higher.", "Some polarisation reaches 1 per μm at 4.97 eV, and at 5.11 eV all of them do, a spread of 0.14 eV. The first polarisation lies along b and the last at 40° from c, 90° apart.", "Up to 12 eV, the mean ε₂, smoothed by 0.1 eV, has peaks of 3.8 at 6.2 eV, 3.7 at 7.0 eV and 2.6 at 11.2 eV.", "The onsets share the error of HSE06's gap. In our tests on crystals other than halides to which it gave 4 to 6 eV, HSE06 missed 14 measured band gaps by 0.4 eV on average, nearly always too narrow, and 28 edges of absorption by as much, either way."]}, "run_times": {"this_property": ["HSE06 single point with band energies (48 atoms, 8 k-points, bands at 7 k-points): 48 s on 16 vCPUs (AMD EPYC).", "r²SCAN+rVV10 single point with independent-particle optics (48 atoms, 36 k-points, 18-point k-mesh for the optics, 297 bands, k·p interpolation between the k-points): 99 s on 16 vCPUs (Intel Xeon).", "r²SCAN+rVV10 single point with independent-particle optics (48 atoms, 36 k-points, 1 k-point for the optics, 80 empty bands): 26 s on 16 vCPUs (AMD EPYC).", "Together these used 46 vCPU-minutes."]}}